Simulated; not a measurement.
{"formula": "Sr2ZnMoO6", "space_group": "I4/m", "property": "point defect", "of": {"defect": "Sr vacancy"}, "method": {"name": "r²SCAN supercell at one k-point, searched from several starting structures in PBEsol, corrected for its size, and set against HSE06's band edges", "program": "VASP 6.6.1, with our DFT code for the band edges and the permittivity, and pydefect 0.10.1 for the correction"}, "notes": ["Charges from +4 to −2 were calculated, in a supercell of 60 atoms whose images lie 9.7 Å apart. There, at one mean-value k-point, away from Γ, VASP relaxed 66 defect structures with PBEsol, and then, with r²SCAN, the best at each charge that the defect held. A relaxation stops, often at its first step in the second functional, once it is predicted to gain under 4 meV more in the first or 8 meV in the second, and that gain is counted. One that runs out of steps may have up to 50 meV left. The size correction (after Kumagai and Oba) uses a static permittivity of 30 to 37 by axis.", "The remaining notes are on the crystal's structure and ground state.", "The gap in r²SCAN is typically 20 to 30% too narrow, by our tests."], "caution": "Some of these results are doubtful; see the notes after them.", "structure": {"cell": {"a": 5.562, "c": 8.019}, "sites": [["Sr", "4d", 0, 0.5, 0.25], ["Zn", "2a", 0, 0, 0], ["Mo", "2b", 0, 0, 0.5], ["O", "4e", 0, 0, 0.2607], ["O", "8h", 0.2189, 0.302, 0]], "relaxed_in": "r²SCAN", "starting_structure": "a measured one from the Crystallography Open Database"}, "values": {"host_band_gap_eV": 3.64, "stable_charges": null, "transition_levels": [{"charges": "+3/+2", "above_valence_band_eV": null, "below_conduction_band_eV": null}, {"charges": "+2/-2", "above_valence_band_eV": null, "below_conduction_band_eV": null}], "formation_energy_with_fermi_level_at_valence_band_top_eV": {"+4": null, "+3": null, "+2": null, "+1": 3.46, "0": 4.37, "-2": 6.32}, "formation_energy_with_fermi_level_in_mid_gap_eV": 2.68, "growth_for_these_energies": {"favours_the_defect": "most", "chemical_potentials_from_elements_at_0_K_eV": {"Sr": -4.95}, "in_equilibrium_with": ["O₂ gas at 1000 K and 1 bar", "solid Sr₃MoO₆ (structure by analogy)", "solid SrMoO₄ from the Materials Project"]}, "opposite_growth": {"chemical_potentials_from_elements_at_0_K_eV": {"Sr": -2.79}, "in_equilibrium_with": ["solid ZnO from the Materials Project", "solid Sr₃MoO₆ (structure by analogy)", "solid SrMoO₄ from the Materials Project", "solid Sr₄Zn₅₁ from the Materials Project"], "adds_to_formation_energy_eV": 2.16}, "unpaired_electrons": {"+3": 1, "+2": 0, "-2": 0}}, "ground_state": {"method": "r²SCAN", "program": "our DFT code", "energy_above_hull_meV_per_atom": 3, "magnetic_order": "none"}, "notes_on_the_results": {"notes": ["Aligned by the mean electrostatic potential, HSE06's valence-band top lies 0.89 eV below r²SCAN's, and its conduction-band bottom 0.24 eV above r²SCAN's, whose gap is 2.52 eV with the supercell's settings. Unless it is said below, a deep level stays put while those edges move, so its depth changes by that edge's shift.", "At a charge of −2, its 12 nearest O (at first 2.59 to 3.05 Å away) move about 0.1 Å outwards. At a charge of +2, one O atom nearby moves 2.3 Å, into the empty site, and then has 2 O at 1.45 to 1.48 Å. At a charge of +3, with one unpaired electron and 85% of the atoms' spin on three O, one O atom nearby moves 2.3 Å, into the empty site, and then has 2 O at 1.34 to 1.38 Å.", "At a charge of 0 it or the atoms near it can rearrange, but the best such structure that was found misses being stable by 0.08 eV where it comes nearest: one O atom nearby moves 1.4 Å away from the site, and then has 1 O at 1.49 Å.", "These energies put the crystal 3 meV per atom above its competing phases of other formulas, which is within the functional's error, so it is taken as level with them, which narrows the chemical potentials' range or fixes them.", "At a charge of +4 and +2 at least one starting structure didn't settle, or rearranged the whole cell, and is left out. At a charge of 0 or above, the vacancy's holes can bond the anions around it in many ways. So further starting structures brought those anions together, or moved one towards the empty site. The most promising new structures, if any, were also relaxed in r²SCAN, and count where it finds them clearly lower. A still lower one isn't ruled out.", "Where this defect's charge is +4 or +1, an atom has left its site, or a carrier lies some way off, so the defect has no clear centre. The size correction's point charge is then put at whichever of several places, among the defect's parts, makes the correction largest. One point charge describes so extended a defect only roughly, so those energies and their levels are less sure.", "With the Fermi level at the valence-band top, Zn on Sr's site and a distant vacancy of Zn together may cost less, so there this vacancy may turn into such a pair.", "With the Fermi level at the valence-band top, the formation energy is 5.54 eV at a charge of −1. By these runs that charge is never stable.", "O₂ is taken as no richer than at 1000 K and 1 bar, and all else is at 0 K. With the Fermi level less than 0.48 eV below the conduction-band bottom its energy is below zero, so it would form until it had pushed the Fermi level back.", "At a charge of +4, where it isn't stable, the last carriers may be the band's own, which only so small a cell holds near the defect. Only the nearest neighbours are listed, so longer bonds may be left out. In such a compound of Mo, HSE06's gap may be too wide as well as too narrow, and the levels' depths err with it. The edges' error also passes into the formation energies of charged states, and of those with a shallow or localised carrier.", "Separate calculations, on this crystal or similar ones, suggest that, at a charge of +4, the vacancy may have a lower structure than this search found, in which an atom of another element has left its own site for the empty one. So the values that this is estimated to change most aren't given, and others may be off by some tenths of an eV. The other values and notes are for the structures that were found, which may persist behind a barrier that wasn't calculated.", "At one or more charges, the potentials at the distant atoms, on which the correction for the supercell's size is aligned, disagree among themselves. So that correction is unusually uncertain there, and the values that it's likeliest to spoil aren't given."], "on_the_method": {"known_error": "This sort of defect wasn't checked systematically, but donors' levels deeper than 0.1 eV were 0.4 eV from measured ones on average, and anion vacancies' 0.6 eV; formation energies were 0.5 eV off for Schottky and Frenkel pairs, nearly all in halides, and a like calculation of neutral oxygen vacancies was 0.8 eV off."}}, "run_times": {"this_property": ["Our DFT code, r²SCAN single point (10 atoms, 4×4×4 k-mesh): 12 s on 4 vCPUs (AMD EPYC 7R43).", "Our DFT code, HSE06 single point with band energies (10 atoms, 4×4×4 k-mesh, bands at 4 k-points): 35 s on 16 vCPUs (AMD EPYC).", "Our DFT code, r²SCAN single point with band energies (10 atoms, 6×6×6 k-mesh, bands at 4 k-points): 8 s on 4 vCPUs (AMD EPYC).", "Our DFT code, r²SCAN DFPT Γ-point phonons, permittivity and Born charges with their ground state (10 atoms, 5×5×5 k-mesh, further k-points of its own for the field's response): 21 s on 16 vCPUs (AMD EPYC).", "pydefect, finite-size charge corrections, 50 runs: 2 to 5 s each on 4 vCPUs, summing to 2.2 min.", "Its runs, timed or not, include those on the perfect crystal, and any on an element, but not those behind its hull of competing phases."]}}